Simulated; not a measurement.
{"subject": "A step of wet etching: the Ge–O bond of Ge(GeH₃)(OH)₂–OGeH₃, attacked in water by HF with H₃O⁺, with 3 further water molecules", "context": "The cluster is a free molecule that stands for one site of germanium's native oxide, with no lattice to hold it. The etchant is met in acidified HF. Clusters and etchants are crossed systematically, so this needn't be a workable etch, and one step's rate isn't a film's etch rate.", "cluster_smiles": "[OH][Ge:1]([OH])([GeH3])[O:2][GeH3]", "etchant_smiles": "[FH:3].[OH3+]", "numbered_atoms": "1 is the centre, 2 leaves it, and 3 or an atom like it attacks. Protons on N, O, S and halogens are free to move, so the names are of the starting forms.", "total_charge": 1, "method": {"search": "A learned potential (OrbMol-v2), with a correction for the solvent that we fitted to DFT, searched at random for the complexes, intermediates and saddles, with protons passing directly or by way of the other molecules. It kept only paths on which the named etchant breaks the named bond, though a water may bind the centre too, and which leave the cluster's other bonds whole. So an attack by another of the molecules, on another bond or on a capping group may be faster. Most of that search ran on a quicker network that we taught to copy the potential, which then refined the lowest. All structures are closed shells, so no path by way of radicals, or of the solid's own electrons and holes, was searched.", "structures_and_vibrations": "B3LYP-D4 in PySCF, in a C-PCM continuum of water with SMD's radii (but at least 2 Å for metals), then converged the lowest candidates, followed each saddle downhill to both its ends by relaxations in short steps, and gave the vibrations, by differences of its forces. Its basis is def2-SVP on H to F, and def2-TZVP on heavier atoms without the main groups' f functions, with diffuse functions on N, chalcogens and halogens. Every structure, vibration and energy here is from DFT or beyond. ", "energies": "Final energies are single points by PySCF, in the def2-TZVPD basis with density fitting, in SMD's continuum of water at 25 °C, with SMD18's radii for Br and I and at least 2 Å for each metal. Elements past Kr have def2's scalar-relativistic core potentials, and there is no other relativity, no spin–orbit coupling and no counterpoise correction. The second continuum is C-PCM, with 1.2 times the van der Waals radii (1.32 Å for H, and at least 2.4 Å for metals) and no surface tensions. The values in a vacuum are on the same structures. There most ions with two or more negative charges don't bind their last electrons, which only the basis holds in. CCSD(T) is a composite estimate of its basis limit in a vacuum, with ωB97M-V's solvation energy added: Hartree–Fock in quadruple zeta, MP2's correlation extrapolated from triple and quadruple zeta (both by PySCF), and Psi4's DLPNO-CCSD(T) less its local MP2 in triple zeta, with its normal cut-offs, but for a tight one on pairs and looser ones on triples. The bases are jun-cc-pV(n+d)Z for H, B to F and Al to Cl, cc-pwCVnZ for the d block, and aug-cc-pwCVnZ less its highest diffuse shell for the heavier p block, with core potentials from Cu on. The d block's outer cores and the heavier p block's d shells are correlated, and other cores are frozen. On 14 small reactions of ours, the local approximation was 0.014 eV (0.6% of their mean size) from canonical CCSD(T) on average, and at most 0.04 eV (3%), and bound every complex a little too weakly.", "charges_and_bond_orders": "Charges, Wiberg's bond orders (both in intrinsic atomic orbitals) and frontier levels are ωB97M-V's in SMD. Atoms are numbered by their lines in that point's own structure, and angles are in degrees.", "free_energies": "A free energy adds to each method's energy the zero-point and thermal terms of a rigid rotor and harmonic oscillator, with Grimme's free-rotor entropy for soft modes, at 1 mol/L. Each state is the lowest arrangement that was found for it, with no symmetry number or entropy of conformers, so values are for one bond. Changes of conformer and of hydrogen bonds, the moves of protons away from an intermediate's centre or within the reactants' and products' complexes, and a metal's uptake of water are all taken to be fast.", "barriers_and_rates": "The barrier is the largest rise in free energy along the path, from the separate reactants, their complex, or any intermediate that is reached before that rise's top. B3LYP-D4, with estimated thermal terms, judges which minima off the path are so reached. But where such a minimum seemed deep enough to raise the barrier, and its way in lay within about 30 kJ/mol of that top, ωB97M-V at 25 °C settles it for all methods. Every method's barrier is along the path that is lowest by ωB97M-V, which needn't be its own lowest. Rates are Eyring's, with no tunnelling or recrossing. The continuum is that of pure water at 25 °C at every temperature, which is a rough stand-in for a hot or concentrated bath, and its own entropy is counted in the energy. Bringing molecules together costs a gas's entropy here, so a barrier from the separate reactants probably grows too fast with temperature, by roughly 15 kJ/mol in 100 K, and these rates give no reliable activation energy."}, "known_errors": "These calculations missed their check against measurements, in every method. On 31 measured rates of molecules in water, ωB97M-V's barriers are 13 kJ/mol (17%) off on average, which is over a hundredfold in rate. It orders 49 of 53 clearly different pairs of molecules' rates rightly, but its differences are about as far off as the measured ones are large. Against 19 etch rates of Si, Ge and their compounds, each taken as one site's barrier, it's 27 kJ/mol (30%) off, and orders only 16 of 21 clear pairs rightly, so it doesn't predict selectivities. Its 22 activation energies are 30 kJ/mol (51%) too low on average. No molecule tested an oxidation, fluoride's attack on Si, or any bond of Si or Ge but Si–O, and nothing tested HfO₂, ZrO₂, a low-k film or any III–V compound but AlN. In our own tests, three new searches in place of the one, with an earlier and less thorough way of following them up, moved 102 barriers by 4 kJ/mol (6%) on average, 13 of them by over 10, and by at most 26. Converging and vibrating the structures again in a triple-zeta basis on every atom moved 21 smaller cases' barriers by 1.2 kJ/mol (1.4%) on average, and by at most 4. The forces leave out the grid's response. Adding it, on a finer grid, moved 34 structures' free energies by 0.3 kJ/mol on average (0.4% of a typical barrier), and by at most 3.", "separate_reactants": {"about": "The zero of every level is the cluster alone at 1 mol/L, and the etchant together with its waters at 1 mol/L, each in the continuum. That leaves out the coming together of HF and H₃O⁺ from a dilute bath, whose free energy is +21 kJ/mol by ωB97M-V at 1 mol/L, from three waters round each.", "cluster": {"centre": "Ge2", "centre's_charge": 1.36, "centre's_neighbours": [{"atoms": "Ge2–O5", "group": "O(Ge), which leaves", "length_ang": 1.791, "bond_order": 0.76, "charge": -0.95, "hydrogen_bonds_accepted": 0}, {"atoms": "Ge2–O1", "group": "OH", "length_ang": 1.803, "bond_order": 0.75, "charge": -0.88, "hydrogen_bonds_accepted": 0, "angle_from_the_leaving_atom": 104}, {"atoms": "Ge2–O3", "group": "OH", "length_ang": 1.807, "bond_order": 0.74, "charge": -0.89, "hydrogen_bonds_accepted": 0, "angle_from_the_leaving_atom": 107}, {"atoms": "Ge2–Ge4", "group": "GeH₃", "length_ang": 2.442, "bond_order": 0.89, "charge": 0.25, "angle_from_the_leaving_atom": 115}], "highest_filled_eV": -9.857, "lowest_empty_eV": 0.754}, "etchant_with_its_waters": {"molecules": "HF + H₃O⁺ + 3 H₂O", "highest_filled_eV": -12.274, "imaginary_modes_counted_as_real_per_cm": ["30i"]}}, "mechanism": "associative: the centre takes a new group, and the bond breaks afterwards", "lowest_path_found": [{"point": "the reactants' complex", "molecules": "Ge₃H₈O₃ + HF + H₃O⁺ + 3 H₂O", "free_energy_at_25_C_kJ_per_mol": {"ωB97M-V": 14.3, "PBE0-D3(BJ)": 11.3, "r²SCAN-D4": 12.0, "LC-ωPBE-D3(BJ)": 19.2, "ωB97M-V in C-PCM": 16.5}, "energy_without_thermal_terms_by_ωB97M-V_kJ_per_mol": -61.2, "centre": "Ge2", "centre's_charge": 1.34, "centre's_neighbours": [{"atoms": "Ge2–O5", "group": "O(Ge), which leaves", "length_ang": 1.806, "bond_order": 0.73, "charge": -0.89, "hydrogen_bonds_accepted": 1}, {"atoms": "Ge2–O1", "group": "OH", "length_ang": 1.818, "bond_order": 0.72, "charge": -0.83, "hydrogen_bonds_accepted": 1, "angle_from_the_leaving_atom": 105}, {"atoms": "Ge2–O3", "group": "OH", "length_ang": 1.804, "bond_order": 0.74, "charge": -0.84, "hydrogen_bonds_accepted": 1, "angle_from_the_leaving_atom": 101}, {"atoms": "Ge2–Ge4", "group": "GeH₃", "length_ang": 2.442, "bond_order": 0.91, "charge": 0.3, "angle_from_the_leaving_atom": 116}]}, {"point": "saddle 1", "what": "Between the two ends of its descents, Ge2–F7 forms and H20 moves from F7 to O8.", "unstable_mode_per_cm": "59i", "that_mode_mostly_changes": ["Ge2–F7"], "free_energy_at_25_C_kJ_per_mol": {"ωB97M-V": 21.5, "PBE0-D3(BJ)": 28.0, "r²SCAN-D4": 27.7, "LC-ωPBE-D3(BJ)": 28.4, "ωB97M-V in C-PCM": 21.8}, "energy_without_thermal_terms_by_ωB97M-V_kJ_per_mol": -44.5, "centre": "Ge2", "centre's_charge": 1.33, "centre's_neighbours": [{"atoms": "Ge2–O5", "group": "OH(Ge), which leaves", "length_ang": 1.882, "bond_order": 0.57, "charge": -0.77, "hydrogen_bonds_accepted": 0}, {"atoms": "Ge2–O1", "group": "OH", "length_ang": 1.789, "bond_order": 0.79, "charge": -0.85, "hydrogen_bonds_accepted": 0, "angle_from_the_leaving_atom": 96}, {"atoms": "Ge2–O3", "group": "OH", "length_ang": 1.811, "bond_order": 0.72, "charge": -0.83, "hydrogen_bonds_accepted": 1, "angle_from_the_leaving_atom": 95}, {"atoms": "Ge2–Ge4", "group": "GeH₃", "length_ang": 2.446, "bond_order": 0.9, "charge": 0.31, "angle_from_the_leaving_atom": 105}, {"atoms": "Ge2–F7", "group": "FH", "length_ang": 2.667, "bond_order": 0.09, "charge": -0.57, "hydrogen_bonds_accepted": 0, "angle_from_the_leaving_atom": 168}], "other_changing_bonds": [{"atoms": "F7–H20", "length_ang": 1.047, "bond_order": 0.51}, {"atoms": "O8–H20", "length_ang": 1.341, "bond_order": 0.31}]}, {"point": "intermediate 1", "what": "an adduct", "molecules": "Ge₃H₉O₃F + H₃O⁺ + 3 H₂O", "free_energy_at_25_C_kJ_per_mol": {"ωB97M-V": -2.2, "PBE0-D3(BJ)": 6.3, "r²SCAN-D4": 2.2, "LC-ωPBE-D3(BJ)": 4.5, "ωB97M-V in C-PCM": -9.4}, "energy_without_thermal_terms_by_ωB97M-V_kJ_per_mol": -78.8, "centre": "Ge2", "centre's_charge": 1.37, "centre's_neighbours": [{"atoms": "Ge2–O5", "group": "OH(Ge), which leaves", "length_ang": 2.079, "bond_order": 0.35, "charge": -0.79, "hydrogen_bonds_accepted": 0}, {"atoms": "Ge2–O1", "group": "OH", "length_ang": 1.833, "bond_order": 0.68, "charge": -0.81, "hydrogen_bonds_accepted": 1, "angle_from_the_leaving_atom": 84}, {"atoms": "Ge2–O3", "group": "OH", "length_ang": 1.821, "bond_order": 0.71, "charge": -0.83, "hydrogen_bonds_accepted": 1, "angle_from_the_leaving_atom": 82}, {"atoms": "Ge2–Ge4", "group": "GeH₃", "length_ang": 2.437, "bond_order": 0.9, "charge": 0.28, "angle_from_the_leaving_atom": 94}, {"atoms": "Ge2–F7", "group": "F", "length_ang": 1.878, "bond_order": 0.48, "charge": -0.65, "hydrogen_bonds_accepted": 0, "angle_from_the_leaving_atom": 170}]}, {"point": "saddle 2", "what": "Between the two ends of its descents, H28 moves from O11 to O3.", "unstable_mode_per_cm": "465i", "that_mode_mostly_changes": ["O3–H28", "O11–H28"], "free_energy_at_25_C_kJ_per_mol": {"ωB97M-V": 6.9, "PBE0-D3(BJ)": 14.4, "r²SCAN-D4": 10.0, "LC-ωPBE-D3(BJ)": 13.5, "ωB97M-V in C-PCM": 9.5}, "energy_without_thermal_terms_by_ωB97M-V_kJ_per_mol": -60.1, "centre": "Ge2", "centre's_charge": 1.36, "centre's_neighbours": [{"atoms": "Ge2–O5", "group": "OH(Ge), which leaves", "length_ang": 2.215, "bond_order": 0.29, "charge": -0.81, "hydrogen_bonds_accepted": 0}, {"atoms": "Ge2–O1", "group": "OH", "length_ang": 1.814, "bond_order": 0.73, "charge": -0.82, "hydrogen_bonds_accepted": 1, "angle_from_the_leaving_atom": 84}, {"atoms": "Ge2–O3", "group": "OH", "length_ang": 1.841, "bond_order": 0.66, "charge": -0.76, "hydrogen_bonds_accepted": 1, "angle_from_the_leaving_atom": 86}, {"atoms": "Ge2–Ge4", "group": "GeH₃", "length_ang": 2.44, "bond_order": 0.91, "charge": 0.31, "angle_from_the_leaving_atom": 90}, {"atoms": "Ge2–F7", "group": "F", "length_ang": 1.843, "bond_order": 0.52, "charge": -0.64, "hydrogen_bonds_accepted": 0, "angle_from_the_leaving_atom": 170}], "other_changing_bonds": [{"atoms": "O3–H28", "length_ang": 1.241, "bond_order": 0.39}, {"atoms": "O11–H28", "length_ang": 1.173, "bond_order": 0.45}]}, {"point": "intermediate 2", "what": "an adduct", "molecules": "Ge₃H₁₀O₃F⁺ + 4 H₂O", "free_energy_at_25_C_kJ_per_mol": {"ωB97M-V": 4.4, "PBE0-D3(BJ)": 17.6, "r²SCAN-D4": 12.9, "LC-ωPBE-D3(BJ)": 16.9, "ωB97M-V in C-PCM": 10.9}, "energy_without_thermal_terms_by_ωB97M-V_kJ_per_mol": -78.9, "centre": "Ge2", "centre's_charge": 1.35, "centre's_neighbours": [{"atoms": "Ge2–O5", "group": "OH(Ge), which leaves", "length_ang": 1.877, "bond_order": 0.58, "charge": -0.76, "hydrogen_bonds_accepted": 0}, {"atoms": "Ge2–O1", "group": "OH", "length_ang": 1.809, "bond_order": 0.74, "charge": -0.83, "hydrogen_bonds_accepted": 1, "angle_from_the_leaving_atom": 109}, {"atoms": "Ge2–O3", "group": "OH₂", "length_ang": 2.099, "bond_order": 0.37, "charge": -0.71, "hydrogen_bonds_accepted": 0, "angle_from_the_leaving_atom": 87}, {"atoms": "Ge2–Ge4", "group": "GeH₃", "length_ang": 2.443, "bond_order": 0.91, "charge": 0.32, "angle_from_the_leaving_atom": 120}, {"atoms": "Ge2–F7", "group": "F", "length_ang": 1.868, "bond_order": 0.49, "charge": -0.63, "hydrogen_bonds_accepted": 0, "angle_from_the_leaving_atom": 86}]}, {"point": "saddle 3", "what": "Between the two ends of its descents, Ge2–O5 breaks.", "unstable_mode_per_cm": "72i", "that_mode_mostly_changes": ["Ge2–O5"], "free_energy_at_25_C_kJ_per_mol": {"ωB97M-V": 14.2, "PBE0-D3(BJ)": 20.1, "r²SCAN-D4": 20.0, "LC-ωPBE-D3(BJ)": 20.8, "ωB97M-V in C-PCM": 18.1}, "energy_without_thermal_terms_by_ωB97M-V_kJ_per_mol": -55.3, "centre": "Ge2", "centre's_charge": 1.39, "centre's_neighbours": [{"atoms": "Ge2–O5", "group": "OH(Ge), which leaves", "length_ang": 2.994, "bond_order": 0.05, "charge": -0.87, "hydrogen_bonds_accepted": 1}, {"atoms": "Ge2–O1", "group": "OH", "length_ang": 1.789, "bond_order": 0.78, "charge": -0.82, "hydrogen_bonds_accepted": 1, "angle_from_the_leaving_atom": 65}, {"atoms": "Ge2–O3", "group": "OH₂", "length_ang": 1.854, "bond_order": 0.62, "charge": -0.71, "hydrogen_bonds_accepted": 0, "angle_from_the_leaving_atom": 80}, {"atoms": "Ge2–Ge4", "group": "GeH₃", "length_ang": 2.449, "bond_order": 0.9, "charge": 0.34, "angle_from_the_leaving_atom": 87}, {"atoms": "Ge2–F7", "group": "F", "length_ang": 1.783, "bond_order": 0.62, "charge": -0.59, "hydrogen_bonds_accepted": 0, "angle_from_the_leaving_atom": 159}]}, {"point": "the products' complex", "molecules": "Ge₂H₅O₂F + GeH₄O + H₃O⁺ + 3 H₂O", "free_energy_at_25_C_kJ_per_mol": {"ωB97M-V": -2.4, "PBE0-D3(BJ)": -3.2, "r²SCAN-D4": 0.0, "LC-ωPBE-D3(BJ)": 0.9, "ωB97M-V in C-PCM": 3.2}, "energy_without_thermal_terms_by_ωB97M-V_kJ_per_mol": -76.9, "centre": "Ge2", "centre's_charge": 1.4, "centre's_neighbours": [{"atoms": "Ge2–O5", "group": "OH(Ge), which leaves", "length_ang": 3.738, "bond_order": 0, "charge": -0.8, "hydrogen_bonds_accepted": 2}, {"atoms": "Ge2–O1", "group": "OH", "length_ang": 1.785, "bond_order": 0.78, "charge": -0.84, "hydrogen_bonds_accepted": 1}, {"atoms": "Ge2–O3", "group": "OH", "length_ang": 1.807, "bond_order": 0.73, "charge": -0.84, "hydrogen_bonds_accepted": 1}, {"atoms": "Ge2–Ge4", "group": "GeH₃", "length_ang": 2.447, "bond_order": 0.9, "charge": 0.31}, {"atoms": "Ge2–F7", "group": "F", "length_ang": 1.791, "bond_order": 0.6, "charge": -0.59, "hydrogen_bonds_accepted": 0}]}], "barrier": {"at_25_C_kJ_per_mol": {"ωB97M-V": 21.5, "PBE0-D3(BJ)": 28.0, "r²SCAN-D4": 27.7, "LC-ωPBE-D3(BJ)": 28.4, "ωB97M-V in C-PCM": 27.5}, "range_over_the_methods_kJ_per_mol": 6.9, "that_range_as_percent_of_ωB97M-V's_barrier": 32, "by_ωB97M-V_it_runs": "from the separate reactants to saddle 1", "its_parts_by_ωB97M-V_kJ_per_mol": {"energy_in_a_vacuum": -150.6, "the_continuum": 106.1, "zero_point_energy": 9.5, "thermal_enthalpy": 1.0, "minus_T_times_entropy": 55.4}, "the_same_rise_by_the_structures'_B3LYP-D4_kJ_per_mol": 18.0}, "rates": [{"celsius": 25, "barrier_by_ωB97M-V_kJ_per_mol": 21.5, "log10_of_the_rate_per_second_with_1_mol_per_L_of_etchant_with_its_parts_together": {"ωB97M-V": 9.0, "PBE0-D3(BJ)": 7.9, "r²SCAN-D4": 7.9, "LC-ωPBE-D3(BJ)": 7.8, "ωB97M-V in C-PCM": 8.0}}, {"celsius": 80, "barrier_by_ωB97M-V_kJ_per_mol": 32.3, "log10_of_the_rate_per_second_with_1_mol_per_L_of_etchant_with_its_parts_together": {"ωB97M-V": 8.1, "PBE0-D3(BJ)": 7.1, "r²SCAN-D4": 7.2, "LC-ωPBE-D3(BJ)": 7.1, "ωB97M-V in C-PCM": 8.1}}], "another_path": {"mechanism": "associative: the centre takes a new group, and the bond breaks afterwards", "points": ["the reactants' complex", {"point": "saddle 4", "what": "Between the two ends of its descents, Ge2–F7 forms, H23 moves from O8 to O1, H25 moves from O10 to O9 and H26 moves from F7 to O10.", "unstable_mode_per_cm": "374i", "that_mode_mostly_changes": ["O8–H23", "O1–H23"], "free_energy_at_25_C_kJ_per_mol": {"ωB97M-V": 23.5, "PBE0-D3(BJ)": 25.4, "r²SCAN-D4": 22.6, "LC-ωPBE-D3(BJ)": 29.0, "ωB97M-V in C-PCM": 26.9}, "energy_without_thermal_terms_by_ωB97M-V_kJ_per_mol": -42.2, "centre": "Ge2", "centre's_charge": 1.31, "centre's_neighbours": [{"atoms": "Ge2–O5", "group": "O(Ge), which leaves", "length_ang": 1.784, "bond_order": 0.77, "charge": -0.9, "hydrogen_bonds_accepted": 1}, {"atoms": "Ge2–O1", "group": "OH₂", "length_ang": 1.898, "bond_order": 0.57, "charge": -0.71, "hydrogen_bonds_accepted": 0, "angle_from_the_leaving_atom": 101}, {"atoms": "Ge2–O3", "group": "OH", "length_ang": 1.799, "bond_order": 0.76, "charge": -0.82, "hydrogen_bonds_accepted": 1, "angle_from_the_leaving_atom": 106}, {"atoms": "Ge2–Ge4", "group": "GeH₃", "length_ang": 2.44, "bond_order": 0.9, "charge": 0.34, "angle_from_the_leaving_atom": 119}, {"atoms": "Ge2–F7", "group": "FH", "length_ang": 2.77, "bond_order": 0.07, "charge": -0.57, "hydrogen_bonds_accepted": 0, "angle_from_the_leaving_atom": 84}], "other_changing_bonds": [{"atoms": "O1–H23", "length_ang": 1.161, "bond_order": 0.47}, {"atoms": "F7–H26", "length_ang": 1.034, "bond_order": 0.53}, {"atoms": "O8–H23", "length_ang": 1.263, "bond_order": 0.37}, {"atoms": "O10–H26", "length_ang": 1.369, "bond_order": 0.29}], "other_imaginary_modes_counted_as_real_per_cm": ["34i"]}, {"point": "intermediate 3", "what": "an adduct", "molecules": "Ge₃H₉O₃F + H₃O⁺ + 3 H₂O", "free_energy_at_25_C_kJ_per_mol": {"ωB97M-V": 3.6, "PBE0-D3(BJ)": 10.6, "r²SCAN-D4": 6.4, "LC-ωPBE-D3(BJ)": 13.1, "ωB97M-V in C-PCM": 7.5}, "energy_without_thermal_terms_by_ωB97M-V_kJ_per_mol": -78.8, "centre": "Ge2", "centre's_charge": 1.33, "centre's_neighbours": [{"atoms": "Ge2–O5", "group": "O(Ge), which leaves", "length_ang": 1.807, "bond_order": 0.72, "charge": -0.88, "hydrogen_bonds_accepted": 1}, {"atoms": "Ge2–O1", "group": "OH₂", "length_ang": 2.223, "bond_order": 0.28, "charge": -0.72, "hydrogen_bonds_accepted": 0, "angle_from_the_leaving_atom": 88}, {"atoms": "Ge2–O3", "group": "OH", "length_ang": 1.815, "bond_order": 0.73, "charge": -0.82, "hydrogen_bonds_accepted": 1, "angle_from_the_leaving_atom": 109}, {"atoms": "Ge2–Ge4", "group": "GeH₃", "length_ang": 2.44, "bond_order": 0.91, "charge": 0.32, "angle_from_the_leaving_atom": 123}, {"atoms": "Ge2–F7", "group": "F", "length_ang": 1.892, "bond_order": 0.47, "charge": -0.61, "hydrogen_bonds_accepted": 1, "angle_from_the_leaving_atom": 93}]}, {"point": "saddle 5", "what": "Between the two ends of its descents, H27 moves from O10 to O5.", "unstable_mode_per_cm": "513i", "that_mode_mostly_changes": ["O10–H27", "O5–H27"], "free_energy_at_25_C_kJ_per_mol": {"ωB97M-V": 3.9, "PBE0-D3(BJ)": 13.8, "r²SCAN-D4": 7.5, "LC-ωPBE-D3(BJ)": 14.2, "ωB97M-V in C-PCM": 8.9}, "energy_without_thermal_terms_by_ωB97M-V_kJ_per_mol": -73.6, "note": "By ωB97M-V, with the thermal terms, it lies under a neighbouring minimum, and so is no barrier from that side.", "centre": "Ge2", "centre's_charge": 1.35, "centre's_neighbours": [{"atoms": "Ge2–O5", "group": "OH(Ge), which leaves", "length_ang": 1.845, "bond_order": 0.64, "charge": -0.82, "hydrogen_bonds_accepted": 0}, {"atoms": "Ge2–O1", "group": "OH", "length_ang": 1.813, "bond_order": 0.73, "charge": -0.83, "hydrogen_bonds_accepted": 1, "angle_from_the_leaving_atom": 109}, {"atoms": "Ge2–O3", "group": "OH₂", "length_ang": 2.148, "bond_order": 0.33, "charge": -0.71, "hydrogen_bonds_accepted": 0, "angle_from_the_leaving_atom": 88}, {"atoms": "Ge2–Ge4", "group": "GeH₃", "length_ang": 2.442, "bond_order": 0.91, "charge": 0.32, "angle_from_the_leaving_atom": 121}, {"atoms": "Ge2–F7", "group": "F", "length_ang": 1.869, "bond_order": 0.49, "charge": -0.63, "hydrogen_bonds_accepted": 0, "angle_from_the_leaving_atom": 89}], "other_changing_bonds": [{"atoms": "O5–H27", "length_ang": 1.204, "bond_order": 0.42}, {"atoms": "O10–H27", "length_ang": 1.211, "bond_order": 0.41}]}, "intermediate 2", "saddle 3", "the products' complex"], "barrier_at_25_C_kJ_per_mol": {"ωB97M-V": 23.5, "PBE0-D3(BJ)": 25.4, "r²SCAN-D4": 22.6, "LC-ωPBE-D3(BJ)": 29.0, "ωB97M-V in C-PCM": 27.5}}, "net_reaction": {"about": "That bond's reaction with the neutral reagent, between separate molecules in the continuum with no explicit water, each at 1 mol/L but for water, which is pure. Against eight measured equilibria, ωB97M-V's net reactions are 28 kJ/mol (109%) too favourable for the four in which HF replaces a borate's OH, and 6 (47%) off on average for the rest. Against the NBS tables (Wagman et al., J. Phys. Chem. Ref. Data 11, Suppl. 2, 1982), ωB97M-V in SMD hydrates a lone HF 14 kJ/mol (43%) too weakly, and a water 4 kJ/mol (16%) too strongly, which by itself makes the side with HF too high.", "smiles": "F + [OH][Ge]([OH])([GeH3])[O][GeH3] >> [OH][GeH3] + [OH][Ge]([OH])([F])[GeH3]", "free_energy_at_25_C_kJ_per_mol": {"ωB97M-V": -35.4, "PBE0-D3(BJ)": -32.5, "r²SCAN-D4": -36.4, "LC-ωPBE-D3(BJ)": -32.3, "CCSD(T)": -28.6, "ωB97M-V in C-PCM": -30.1}, "energy_without_thermal_terms_by_ωB97M-V_kJ_per_mol": -30.1}, "other_saddles_or_held_points": {"about": "These are the structures' own B3LYP-D4 energies, with no thermal terms, above the reactants' complex. None is on the paths above.", "list": [{"between": ["the products' complex", "intermediate 1"], "is_a_saddle": true, "energy_kJ_per_mol": 16.7, "changing_bonds_ang": ["Ge–O 2.49"]}, {"between": ["intermediate 3", "an adduct"], "is_a_saddle": true, "energy_kJ_per_mol": 21.1, "changing_bonds_ang": ["O–H 1.16", "O–H 1.56", "O–H 1.02", "O–H 1.27"]}, {"between": ["the reactants' complex", "an adduct"], "is_a_saddle": true, "energy_kJ_per_mol": 43.1, "changing_bonds_ang": ["O–H 1.03", "Ge–F 2.25", "F–H 1.19", "O–H 1.52", "O–H 1.17"]}]}, "starts_in_the_search": 9658, "series": ["Ge–OGeH₃, with GeH₃ or OH on the centre, in which what changes is the number of OH groups on the centre", "Ge(GeH₃)(OH)₂–OGeH₃ with each etchant"], "structures_ang": {"the separate cluster": ["O -1.070 2.349 0.867", "Ge -0.307 0.720 0.735", "O -0.500 0.260 2.472", "Ge 1.981 0.668 -0.117", "O -1.492 -0.248 -0.196", "Ge -1.241 -1.731 -1.219", "H -1.032 2.835 0.029", "H -0.035 -0.566 2.680", "H 2.518 -0.761 0.043", "H 2.806 1.661 0.714", "H 1.949 1.080 -1.596", "H -1.263 -2.951 -0.283", "H 0.112 -1.588 -1.937", "H -2.427 -1.726 -2.193"], "the reactants' complex": ["O -0.595 1.456 1.109", "Ge 0.813 0.305 1.077", "O -0.031 -1.286 0.995", "Ge 2.416 0.588 2.898", "O 1.477 0.439 -0.597", "Ge 3.207 0.726 -1.158", "F -2.632 -1.321 1.934", "O -0.354 0.089 -2.325", "O -0.979 -2.211 -1.364", "O -2.210 1.337 -1.036", "O -3.320 -1.086 -0.364", "H -0.354 2.331 1.455", "H -0.874 -1.292 1.500", "H 1.657 0.256 4.188", "H 3.568 -0.392 2.646", "H 2.890 2.046 2.875", "H 3.781 -0.658 -1.492", "H 3.932 1.407 0.009", "H 3.050 1.624 -2.390", "H -2.960 -1.212 0.962", "H -1.119 0.647 -1.947", "H -0.607 -0.876 -2.111", "H 0.439 0.271 -1.684", "H -0.639 -3.061 -1.681", "H -0.532 -2.016 -0.497", "H -1.672 1.520 -0.219", "H -2.607 2.176 -1.315", "H -2.663 -1.643 -0.838", "H -3.082 -0.164 -0.631"], "saddle 1": ["O 0.360 0.218 3.003", "Ge 0.239 -0.027 1.235", "O -1.198 0.893 0.628", "Ge 2.192 -0.448 -0.175", "O -0.665 -1.675 1.342", "Ge -1.475 -2.540 2.806", "F 1.024 2.519 1.126", "O 1.669 3.040 -1.114", "O -1.606 0.020 -1.920", "O 0.186 1.855 -2.971", "O -1.119 -2.501 -0.995", "H 1.058 0.848 3.244", "H -0.985 1.841 0.590", "H 1.744 -0.237 -1.623", "H 2.568 -1.908 0.105", "H 3.294 0.525 0.251", "H -2.167 -3.714 2.115", "H -2.419 -1.494 3.398", "H -0.305 -2.925 3.710", "H 1.313 2.743 0.145", "H 1.093 2.576 -1.793", "H -0.861 -2.081 0.400", "H 2.574 2.728 -1.275", "H -2.509 0.146 -2.248", "H -1.596 0.392 -1.002", "H -0.479 1.201 -2.644", "H -0.323 2.504 -3.479", "H -1.293 -1.642 -1.462", "H -0.312 -2.860 -1.397"], "intermediate 1": ["O 0.717 -0.160 1.853", "Ge 1.767 0.119 0.377", "O 1.589 1.803 -0.295", "Ge 2.937 -1.698 -0.748", "O -0.012 -0.183 -0.655", "Ge -0.368 0.340 -2.400", "F 3.205 0.650 1.461", "O -1.475 1.172 1.921", "O -0.725 3.052 0.363", "O -1.407 -2.362 0.052", "O -3.173 -0.360 0.755", "H 1.250 -0.074 2.661", "H 2.359 2.341 -0.049", "H 4.032 -1.072 -1.625", "H 1.937 -2.490 -1.602", "H 3.562 -2.586 0.338", "H 0.990 0.332 -3.107", "H -0.994 1.732 -2.289", "H -1.336 -0.731 -2.911", "H -0.475 -1.027 -0.407", "H -1.259 1.958 1.287", "H -2.185 0.581 1.471", "H -0.612 0.620 1.949", "H 0.133 2.649 0.066", "H -1.267 3.113 -0.439", "H -1.032 -2.895 0.772", "H -1.617 -2.993 -0.656", "H -2.653 -1.166 0.523", "H -3.889 -0.665 1.334"], "saddle 2": ["O 1.300 1.871 -0.679", "Ge 0.446 1.170 0.760", "O 0.873 -0.603 1.015", "Ge -1.387 2.202 1.999", "O -0.999 0.447 -0.756", "Ge -0.602 -0.539 -2.278", "F 1.876 1.641 1.822", "O -3.188 -0.644 0.436", "O -1.061 -2.395 0.777", "O 3.421 0.423 -1.575", "O 2.933 -1.467 0.102", "H 0.685 2.093 -1.396", "H 0.126 -1.265 0.889", "H -2.141 1.067 2.706", "H -0.759 3.173 3.007", "H -2.288 2.926 0.992", "H 0.553 -1.475 -1.913", "H -1.904 -1.271 -2.614", "H -0.202 0.518 -3.313", "H 2.653 1.000 -1.328", "H -1.838 0.117 -0.345", "H -3.973 -0.851 -0.095", "H -3.516 -0.161 1.212", "H -1.132 -2.935 1.579", "H -1.904 -1.891 0.726", "H 3.260 0.155 -2.493", "H 3.207 -0.766 -0.592", "H 1.938 -1.058 0.570", "H 3.624 -1.483 0.785"], "intermediate 2": ["O 2.147 -0.708 -0.955", "Ge 1.200 -0.629 0.584", "O -0.345 -1.405 -0.606", "Ge 0.831 -2.323 2.305", "O 0.241 0.984 0.617", "Ge 0.963 2.699 0.919", "F 2.571 0.305 1.444", "O 1.329 1.257 -2.755", "O -1.170 0.278 -2.525", "O -2.179 1.061 -0.078", "O -2.591 -1.532 0.901", "H 3.071 -0.469 -0.774", "H -0.627 -0.844 -1.385", "H -0.372 -1.836 3.126", "H 0.527 -3.651 1.604", "H 2.106 -2.390 3.152", "H -0.234 3.571 0.537", "H 1.319 2.745 2.403", "H 2.145 2.809 -0.042", "H -1.176 -1.558 -0.083", "H 1.438 2.105 -2.297", "H 1.680 0.586 -2.122", "H -0.306 0.727 -2.729", "H -2.539 0.225 0.290", "H -1.521 -0.047 -3.368", "H -2.058 0.876 -1.037", "H -0.771 0.997 0.338", "H -2.368 -1.685 1.834", "H -3.312 -2.150 0.701"], "saddle 3": ["O 0.922 1.859 -1.057", "Ge 0.551 1.584 0.672", "O 1.062 -0.145 1.102", "Ge -1.540 2.286 1.734", "O -1.140 0.052 -1.266", "Ge -0.509 -1.476 -2.044", "F 1.983 2.405 1.346", "O -3.028 -0.816 0.601", "O -0.768 -1.706 1.861", "O 2.846 -1.272 -0.224", "O 3.274 0.720 -1.953", "H 0.193 1.426 -1.549", "H 0.307 -0.802 1.404", "H -2.579 2.345 0.614", "H -1.846 1.222 2.789", "H -1.230 3.659 2.339", "H 0.724 -1.002 -2.820", "H -0.163 -2.482 -0.937", "H -1.609 -2.016 -2.974", "H 3.637 -1.407 0.321", "H -1.875 -0.152 -0.647", "H -3.649 -1.492 0.286", "H -3.571 -0.175 1.088", "H -0.888 -1.631 2.820", "H -1.625 -1.412 1.461", "H 3.098 -0.593 -0.912", "H 3.164 0.469 -2.883", "H 1.819 -0.638 0.541", "H 2.441 1.191 -1.712"], "the products' complex": ["O -1.592 -0.118 0.407", "Ge -1.626 -1.367 -0.868", "O -0.204 -2.402 -0.454", "Ge -1.970 -0.698 -3.196", "O -0.058 1.983 -0.326", "Ge 1.207 1.597 -1.622", "F -2.987 -2.355 -0.252", "O -1.100 -0.761 2.981", "O 1.359 -0.103 2.749", "O 1.075 2.357 2.109", "O 2.076 -1.407 0.664", "H -1.040 0.671 0.153", "H 0.007 -3.049 -1.149", "H -3.384 -1.153 -3.578", "H -1.821 0.826 -3.218", "H -0.888 -1.402 -4.020", "H 0.927 0.152 -2.046", "H 0.995 2.616 -2.747", "H 2.551 1.743 -0.900", "H -1.363 -0.581 2.040", "H -0.638 2.713 -0.595", "H -1.241 -1.711 3.116", "H 0.388 -0.409 2.910", "H 1.301 0.897 2.506", "H 1.676 -0.605 1.907", "H 0.664 2.309 1.207", "H 1.906 2.844 1.992", "H 2.523 -0.848 0.009", "H 1.257 -1.738 0.217"], "saddle 4": ["O -0.631 -2.066 -0.979", "Ge -0.553 -0.959 0.561", "O 1.233 -1.121 0.710", "Ge -2.079 -1.806 2.265", "O -0.855 0.644 -0.163", "Ge -2.305 1.157 -1.163", "F 0.161 0.524 2.789", "O 0.486 -1.107 -2.902", "O 1.334 2.231 -0.487", "O 1.565 2.365 2.148", "O 2.514 -0.151 -1.500", "H -1.522 -2.393 -1.195", "H 1.537 -0.749 1.555", "H -1.207 -2.380 3.386", "H -2.934 -2.883 1.585", "H -2.911 -0.604 2.721", "H -2.457 2.650 -0.856", "H -3.497 0.312 -0.690", "H -1.936 0.881 -2.628", "H 0.509 1.690 -0.416", "H -0.041 -0.361 -3.237", "H 1.311 -0.708 -2.487", "H -0.137 -1.621 -1.930", "H 1.966 1.605 -0.895", "H 1.585 2.355 1.143", "H 0.770 1.319 2.532", "H 2.479 2.222 2.440", "H 2.205 -0.555 -0.652", "H 3.410 -0.490 -1.655"], "intermediate 3": ["O -0.559 -2.081 -0.730", "Ge -0.416 -0.690 0.997", "O 1.335 -1.142 0.844", "Ge -2.162 -1.935 2.161", "O -0.777 0.668 -0.139", "Ge -2.281 0.876 -1.172", "F -0.022 0.481 2.431", "O 0.678 -1.124 -2.885", "O 1.251 2.135 -0.537", "O 1.747 2.455 1.954", "O 2.582 0.038 -1.250", "H -1.472 -2.300 -0.978", "H 1.817 -0.826 1.626", "H -1.468 -2.712 3.287", "H -2.850 -2.874 1.164", "H -3.133 -0.888 2.722", "H -2.723 2.322 -0.920", "H -3.292 -0.165 -0.674", "H -1.839 0.634 -2.622", "H 0.373 1.597 -0.423", "H 0.124 -0.414 -3.248", "H 1.435 -0.663 -2.456", "H -0.121 -1.735 -1.565", "H 1.907 1.432 -0.866", "H 1.519 2.360 0.431", "H 1.455 3.301 2.327", "H 1.092 1.785 2.263", "H 2.254 -0.487 -0.473", "H 3.547 -0.050 -1.269"], "saddle 5": ["O 2.160 -0.684 -0.938", "Ge 1.223 -0.593 0.612", "O -0.320 -1.460 -0.605", "Ge 0.862 -2.324 2.295", "O 0.240 0.969 0.627", "Ge 0.954 2.666 0.911", "F 2.620 0.304 1.469", "O 1.300 1.238 -2.751", "O -1.197 0.286 -2.496", "O -2.070 1.010 -0.074", "O -2.622 -1.469 0.883", "H 3.084 -0.438 -0.765", "H -0.602 -0.911 -1.384", "H -0.440 -1.957 3.023", "H 0.730 -3.671 1.573", "H 2.064 -2.299 3.246", "H -0.236 3.552 0.525", "H 1.318 2.756 2.394", "H 2.142 2.803 -0.043", "H -1.153 -1.606 -0.091", "H 1.418 2.094 -2.310", "H 1.661 0.577 -2.114", "H -0.331 0.729 -2.707", "H -2.461 0.180 0.302", "H -1.612 0.050 -3.339", "H -1.968 0.835 -1.047", "H -0.918 0.982 0.296", "H -2.434 -1.623 1.824", "H -3.411 -1.997 0.681"]}, "run_times": ["search by a learned potential (OrbMol-v2) plus a model of solvation (29 atoms): 1,121 s on 32 vCPUs (Intel Xeon).", "convergence of saddles, with the descents to their ends, by B3LYP-D4 in C-PCM water, in PySCF, 8 runs (29 atoms): 740 to 2,418 s each on 16 vCPUs (AMD EPYC, Intel Xeon).", "relaxation of the lowest candidates by B3LYP-D4 in C-PCM water, in PySCF, 7 runs (29 atoms): 109 to 707 s each on 16 vCPUs (AMD EPYC).", "vibrations by B3LYP-D4 in C-PCM water, in PySCF, 10 runs (29 atoms): 701 to 1,070 s each on 32 vCPUs (AMD EPYC, Intel Xeon).", "def2-TZVPD single points in PySCF, in four functionals in SMD water, and in ωB97M-V also in C-PCM and a vacuum, 15 runs (29 atoms): 689 to 1,193 s each on 8 vCPUs (AMD EPYC, Intel Xeon).", "search by a learned potential (OrbMol-v2) plus a model of solvation, 2 runs (14 to 15 atoms): 93 to 392 s each on 16 vCPUs (AMD EPYC, Intel Xeon).", "relaxation of the lowest candidates by B3LYP-D4 in C-PCM water, in PySCF (14 atoms): 228 s on 8 vCPUs (AMD EPYC).", "vibrations by B3LYP-D4 in C-PCM water, in PySCF (14 atoms): 234 s on 16 vCPUs (AMD EPYC).", "relaxation of the lowest candidates by B3LYP-D4 in C-PCM water, in PySCF, 4 runs (2 to 15 atoms): 12 to 233 s each on 4 vCPUs (AMD EPYC, Intel Xeon).", "vibrations by B3LYP-D4 in C-PCM water, in PySCF, 4 runs (2 to 15 atoms): 7 to 311 s each on 4 vCPUs (AMD EPYC).", "search by a learned potential (OrbMol-v2) plus a model of solvation, 3 runs (2 to 10 atoms): 11 to 206 s each on 4 vCPUs (AMD EPYC).", "def2-TZVPD single points in PySCF, in four functionals in SMD water, and in ωB97M-V also in C-PCM and a vacuum, 5 runs (2 to 15 atoms): 11 to 258 s each on 4 vCPUs (AMD EPYC)."]}